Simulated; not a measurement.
{"formula": "Mg3Ta2O8", "space_group": "C2/c", "property": "lattice thermal conductivity", "of": {"temperature_K": 600}, "method": {"name": "the phonons' Boltzmann equation with three-phonon, four-phonon and isotope scattering, and wave-like tunnelling between branches, on forces from r²SCAN", "program": "The DFT code, phono3py 4.13 and FourPhonon 1.3, with our own scripts for the force constants", "known_error": "In our test of r²SCAN near 300 K on 7 crystals with such strongly damped phonons, it was typically a factor of 1.4 from the measured value, and mostly too low."}, "notes": ["The crystal is taken as perfectly ordered, and any mixing of its elements on one kind of site, as in a solid solution, would usually lower the conductivity, and greatly if their masses differ widely.", "The conductivity is a mean over directions, for the perfect lattice as it is at 0 K, whether or not that survives to this temperature.", "The force constants were fitted to the forces in 70 randomly displaced supercells, with Born charges found by perturbation theory with r²SCAN.", "The strongest bonds set the cubic forces' share, which says little of a loosely held atom.", "The carriers' medians are weighted by the heat that each mode carries, and that of the free path needn't be the product of the other two. These medians follow whichever modes still carry the heat, so more scattering can raise them.", "Branches are counted from the lowest at each wavevector.", "The phonons' mesh has 250 wavevectors, and a listed mode's share of the heat is that of all its equivalent wavevectors together. The modes nearest Γ also stand for the longer waves that the mesh misses, so their shares, and those of the lowest frequencies, depend on the mesh.", "Tunnelling between branches is in the conductivity, and is left out of the shares of the heat and of the medians.", "The grains' walls are taken to scatter every phonon. The values by axis within one grain have the bulk crystal's tunnelling.", "Wavevectors q are in the reciprocal axes of the conventional cell.", "The values leave out spin–orbit coupling.", "The remaining notes are on the crystal's structure and ground state.", "In a wide-gap oxide of Ti, V, Nb, Ta, Mo or W, the gap in r²SCAN is typically 0 to 15% below the measured edge of absorption, by our tests."], "caution": "Some of these results are doubtful; see the notes after them.", "structure": {"cell": {"a": 8.895, "b": 8.407, "c": 9.479, "beta": 115.39}, "sites": [["Mg", "4e", 0, 0.2439, 0.25], ["Mg", "8f", 0.1576, 0.4708, 0.9941], ["Ta", "8f", 0.0821, 0.1421, 0.6271], ["O", "8f", 0.0358, 0.1002, 0.105], ["O", "8f", 0.0579, 0.3624, 0.582], ["O", "8f", 0.1488, 0.1423, 0.8548], ["O", "8f", 0.1966, 0.383, 0.3506]], "relaxed_in": "r²SCAN", "starting_structure": "a guess, made by putting other elements into another crystal's structure, and relaxing or resizing it with learned potentials"}, "values": {"conductivity_W_per_m_K": 2.9, "conductivity_by_axis_W_per_m_K": {"a": 3.1, "b": 2.8, "c": 2.8}, "principal_conductivities_W_per_m_K": [2.7, 2.8, 3.1], "isotopically_pure_conductivity_W_per_m_K": 2.9, "conductivity_in_100_nm_grains_W_per_m_K": 2.4, "conductivity_by_axis_within_one_100_nm_grain_W_per_m_K": {"a": 2.5, "b": 2.4, "c": 2.3}, "frequency_below_which_heat_is_carried_in_100_nm_grains_cm-1": {"50%": 60, "90%": 298}, "percent_of_heat_by_the_lowest_three_branches_in_100_nm_grains": 61, "lattice_thermal_diffusivity_mm2_per_s": 0.94, "isochoric_heat_capacity_MJ_per_m3_K": 3.07, "heat_carriers": {"median_free_path_nm": 20, "median_speed_km_per_s": 2.5, "median_lifetime_ps": 7.4, "percent_of_heat_capacity_that_carries_half_the_heat": 0.54}, "frequency_below_which_heat_is_carried_cm-1": {"50%": 47, "90%": 255}, "percent_of_heat_by_frequency_cm-1": {"0 to 50": 51, "50 to 100": 26, "100 to 150": 4, "150 to 200": 5, "200 to 250": 4, "250 to 300": 3, "300 to 350": 2, "350 to 400": 1, "over 400": 4}, "percent_of_heat_by_branch": {"1": 25, "2": 32, "3": 13, "4": 2, "5": 3, "6": 2, "7 to 78": 23}, "modes_that_carry_the_most_heat": [{"branch": 1, "at": "q = (0, 0, 1/5)", "equivalent_wavevectors": 2, "frequency_cm-1": 23, "speed_km_per_s": 3.0, "lifetime_ps": 53, "percent_of_heat": 4.1}, {"branch": 2, "at": "q = (0, 1/5, 0)", "equivalent_wavevectors": 2, "frequency_cm-1": 26, "speed_km_per_s": 3.2, "lifetime_ps": 40, "percent_of_heat": 3.9}, {"branch": 2, "at": "q = (1/5, 0, 0)", "equivalent_wavevectors": 2, "frequency_cm-1": 26, "speed_km_per_s": 3.1, "lifetime_ps": 37, "percent_of_heat": 3.2}, {"branch": 2, "at": "q = (0, 0, 1/5)", "equivalent_wavevectors": 2, "frequency_cm-1": 26, "speed_km_per_s": 3.2, "lifetime_ps": 37, "percent_of_heat": 3.2}, {"branch": 1, "at": "q = (1/5, 0, 0)", "equivalent_wavevectors": 2, "frequency_cm-1": 23, "speed_km_per_s": 3.1, "lifetime_ps": 34, "percent_of_heat": 2.9}, {"branch": 2, "at": "q = (0, 1/5, 1/5)", "equivalent_wavevectors": 4, "frequency_cm-1": 34, "speed_km_per_s": 3.0, "lifetime_ps": 19, "percent_of_heat": 2.6}, {"branch": 2, "at": "q = (1/5, 1/5, −1/5)", "equivalent_wavevectors": 4, "frequency_cm-1": 35, "speed_km_per_s": 3.0, "lifetime_ps": 18, "percent_of_heat": 2.6}, {"branch": 3, "at": "q = (1/5, 0, 0)", "equivalent_wavevectors": 2, "frequency_cm-1": 47, "speed_km_per_s": 5.2, "lifetime_ps": 10, "percent_of_heat": 2.5}], "heat_capacity_weighted_anharmonic_linewidth_percent_of_frequency": 4.3, "cubic_forces_at_classical_thermal_displacements_percent_of_harmonic": 22, "four_phonon_percent_of_heat_carrying_phonons_scattering": 11, "tunnelling_percent_of_conductivity": 28}, "ground_state": {"method": "r²SCAN", "program": "dft", "energy_above_hull_meV_per_atom": 57, "magnetic_order": "none"}, "notes_on_the_results": {"notes": ["The direction of the lowest principal value lies 1° from the normal to a and b.", "The conductivity would be 11% higher without four-phonon scattering, and unchanged in the relaxation-time approximation.", "Our own correction for the longest sound waves, which phono3py's mesh samples poorly, gives 13% of the conductivity.", "Tunnelling isn't calculated again for the mean values without four-phonon scattering, with one isotope of each element and in grains, but is held at 0.80 W/(m K).", "By the fitted force constants, the lowest optical mode at Γ is 73 cm⁻¹, moving the atoms mostly along b, with 69% of its kinetic energy on Ta, 17% on O and 14% on Mg; and the lowest mode of the waves that double the cell, at q = (0, 0, 1/2), is 54 cm⁻¹, with 69% of its kinetic energy on Ta, 20% on O and 11% on Mg.", "At 600 K its phonons are strongly damped. Heat then also shifts their frequencies, which is left out, and can change the value by a third or more.", "A separate calculation of its harmonic spectrum, by frozen waves, found no imaginary mode at its own wavevectors.", "The remaining notes are on the crystal's structure and ground state.", "Learned potentials relaxed some other structures of this formula and put them higher, and DFT didn't calculate them, so one may still be lower."]}, "run_times": {"this_property": ["Drawing of randomly displaced supercells: 3 s on 4 vCPUs (AMD EPYC).", "r²SCAN single point, 70 runs: from 8 s (78 atoms, 4 k-points) to 32 s (130 atoms, 4 k-points) on 16 vCPUs (AMD EPYC), summing to 18 min.", "r²SCAN single point, 4 runs (130 atoms, 1 k-point): 22 to 26 s each on 4 vCPUs (AMD EPYC), summing to 1.7 min.", "r²SCAN DFPT permittivity and Born charges with their ground state (26 atoms, 32 k-points, further k-points of its own for the field's response): 16 s on 16 vCPUs (AMD EPYC).", "phono3py and FourPhonon, phonon Boltzmann transport with three-phonon scattering and randomly sampled four-phonon processes, after a fit of force constants to given forces (26 atoms, 250 three-phonon q-points): 12 min on 16 vCPUs (AMD EPYC).", "Together these used 8.3 vCPU-hours."]}}